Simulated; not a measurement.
{"formula": "CaNi2In", "space_group": "Pmma", "property": "orbital make-up of the electronic states", "method": {"name": "r²SCAN, with Löwdin's projections of the states", "program": "our DFT code", "known_error": "In our tests on 61 crystals, our DFT code and VASP agreed within 0.05 eV on a centre and 1 point on a share nine times in ten, but another choice of orbitals often changes a share by 10 to 60% of itself, and typically moves a centre by 0.1 eV, or by 0.3 for an early metal's d and 0.7 for a metal's p."}, "notes": ["Our DFT code projects the states on free atoms' orbitals, made orthogonal by Löwdin's method, and our own script averages over energy, so counts and shares are approximate.", "A shell's centre is the mean energy of the middle 80% of its filled states, over all its element's atoms, and its marks are the means around their 10% and 90% points. Its count includes its share of the bonds, so a formally empty shell has one too.", "Energies are from the Fermi level, and states are counted down to −12 eV, or −17 for In 5s and In 5p. A shell may have gaps between its marks, so its centre is a mean and needn't be a level. Weight in a distant band can pull a mark far out, and the centre too.", "Densities of states are of both spins, and are converged to about 5%, except beside narrow peaks and in dips. Those at the Fermi level are averaged over about 0.1 eV, so beside a steep edge they take in its tail.", "The rest of the states lies in shells that aren't named, such as most elements' outer s, or in no orbital, as between the atoms. Most metals' empty p shells aren't projected on, so their neighbours' counts and shares take in part of that weight.", "The empty d shell of Ca is projected on for the shares, and not for the counts.", "The d shell of Ca is wide enough to take in part of the neighbours' states, so its weight at the Fermi level can be too high.", "These states are calculated without spin–orbit coupling, which would split In 5p."], "structure": {"cell": {"a": 5.054, "b": 4.01, "c": 7.077}, "sites": [["Ca", "2e", 0.25, 0, 0.2877], ["Ni", "2b", 0, 0.5, 0], ["Ni", "2e", 0.25, 0, 0.906], ["In", "2f", 0.25, 0.5, 0.6647]], "relaxed_in": "r²SCAN", "starting_structure": "a calculated one, made by putting other elements into a structure from the Materials Project or the Crystallography Open Database and relaxing it with the learned potential PET-OMat"}, "values": {"filled_shells": {"Ni 3d": {"electrons_per_atom": 8.9, "centre_eV": -1.66, "lower_mark_eV": -3.0, "upper_mark_eV": -0.6}, "In 5s": {"electrons_per_atom": 1.4, "centre_eV": -5.82, "lower_mark_eV": -7.6, "upper_mark_eV": -2.3}, "In 5p": {"electrons_per_atom": 2.6, "centre_eV": -2.48, "lower_mark_eV": -5.4, "upper_mark_eV": -0.5}}, "states_at_the_fermi_level_per_eV_per_atom": 0.68, "mean_states_per_eV_per_atom_in_ranges_from_the_fermi_level": {"−1.5 to 0 eV": 1.49, "−0.3 to 0 eV": 0.76, "0 to 0.3 eV": 0.65, "0 to 1.5 eV": 0.51}, "shares_at_the_fermi_level_percent": {"Ni 3d": 62, "In 5p": 17, "Ca 3d": 10, "In 5s": 2, "the rest": 10}, "states_at_the_fermi_level_per_eV_per_atom_of_its_element": {"Ca 3d": 0.26, "Ni 3d": 0.85, "In 5s": 0.058, "In 5p": 0.45}}, "ground_state": {"method": "r²SCAN", "program": "our DFT code", "energy_above_hull_meV_per_atom": 7, "magnetic_order": "none"}, "notes_on_the_results": {"notes": ["Within 1.5 eV of the Fermi level the density of states, per eV and atom and averaged over about 0.1 eV, is highest (2.85) at −0.75 eV. It stays above half of that from −1.13 to −0.53 eV. Within 1.5 eV of the Fermi level it is lowest (0.40) at +1.15 eV."]}, "run_times": {"this_property": ["Our DFT code, r²SCAN single point with density of states, 2 runs (8 atoms, 315 k-points, 2,080-point k-mesh for the density of states): 25 to 26 s each on 16 vCPUs (AMD EPYC).", "Of these, the runs added for the analysis of the shells (methods run: r²SCAN) used 6.9 vCPU-minutes.", "Of these, the runs added for the analysis of the Fermi level (methods run: r²SCAN) used 6.7 vCPU-minutes.", "A calculation may also rest on runs that weren't added for it."]}}